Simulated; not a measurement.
{"reaction": "SiMe3(OEt) + HF → SiMe3F + EtOH", "what": "Exchange of OEt in ethoxytrimethylsilane with HF, in the gas", "ligands": {"Me": "methyl", "OEt": "ethoxo"}, "about": "Each species is calculated as one uncharged molecule in vacuum, in its lowest form found, whatever its form in a real solid, liquid or vapour. Molecules are chosen to fill series, and some have never been made.", "series": ["Exchange of X in SiMe3X with HF, in the gas", "Exchange of OEt in SiMe3(OEt) with a co-reactant, in the gas"], "method": {"program": "The DFT code, in Gaussian basis sets, with all electrons and scalar relativity (X2C).", "structures": "Shapes, conformers and spins were searched with the learned potential OrbMol-v2. The lowest few of each spin were then relaxed in PBE0-D3(BJ), which also gave the harmonic vibrations. That used x2c-TZVPPall on C and H, and the energies' basis on other atoms.", "energies": "Single points on those structures, each with a search for lower electronic states, in x2c-TZVPPall (quadruple zeta from K on) with added diffuse functions, and with no counterpoise correction. Open shells are unrestricted, and so is a singlet where that lowers it. Each species has the spin that is lowest in ωB97M-V, which is the main method. ωB97M(2) is a double hybrid.", "CCSD(T)": "On restricted Hartree–Fock orbitals, in x2c-TZVPPall, plus MP2's change on going to x2c-QZVPPall with added diffuse functions. Hf to Hg instead have cc-pwCVTZ-PP and cc-pwCVQZ-PP, with core potentials. The valence is correlated, with any shells just under it, and the rest is frozen. It isn't extrapolated to a complete basis.", "thermal_terms": "An ideal gas at 1 bar, of rigid rotors with PBE0-D3(BJ)'s unscaled harmonic vibrations. The entropy of modes under about 100 cm⁻¹ is damped by Grimme's formula. Only one conformer counts, so entropies and free energies of floppy molecules are rough. All the methods share these terms, and the spin–orbit shift.", "charges_and_bond_orders": "Intrinsic charges and spin populations come from the DFT code's own form of intrinsic atomic orbitals, and bond orders are Wiberg–Mayer indices in similar orbitals.", "spin_orbit_coupling": "Only degenerate radicals' first-order lowering is counted, from their PBE0 orbitals, or for a free atom from the DFT code's built-in PBE atom."}, "check_against_measurements": "This reaction counts as unchecked, as the check had too few cases like it. On 30 measured exchange enthalpies (nearly all the mean, per ligand, of replacing all of a centre's halides, methyls or hydrides with HF or water), ωB97M-V is off by a mean of 5 kJ/mol (11%), and passes the marks that were set beforehand.", "check_of_the_search": "Of 139 random reactions that were searched again, with 2.5 times the effort and other random starts, 0 of 263 species and 2 of 32 saddles came out over 4 kJ/mol lower. The largest fall in a barrier was 41 kJ/mol (13%). The reaction enthalpies moved by a mean of 0.1 kJ/mol (0.04%). That leaves out 1 whose repeat hadn't ended.", "products_less_reactants": {"enthalpy_at_298_K_kJ_per_mol": {"ωB97M-V": -45.0, "PBE0-D3(BJ)": -43.4, "r²SCAN-D4": -47.9, "ωB97M(2)": -43.7, "CCSD(T)": -42.1}, "agreement": "The 5 values agree on its sign. They span 6 kJ/mol, or 13% of ωB97M-V's.", "its_parts_kJ_per_mol": {"ωB97M-V electronic energy": -47.9, "spin–orbit shift": 0.0, "PBE0-D3(BJ) zero-point energy": 6.8, "heating to 298 K": -3.8}, "PBE0-D3(BJ)_entropy_at_298_K_J_per_mol_K": 18, "ωB97M-V_Gibbs_energy_at_1_bar_kJ_per_mol": {"298 K": -50, "500 K": -56, "700 K": -61}, "D3(BJ)_dispersion's_part_of_PBE0's_value_kJ_per_mol": 7.9}, "barrier": {"path": "One step, in the reactant's spin, in which one molecule of the co-reactant binds to the centre, and passes a hydrogen to the leaving ligand's donor atom. No other mechanism was searched, and one may be faster. Any complex of the two reactants isn't calculated here. Where a Lewis acid meets a base such as NH3 or H2O, the barrier from their complex can be higher by 100 kJ/mol or more.", "search": "It's the lowest found in 24 tries with the learned potential OrbMol-v2, refined in PBE0-D3(BJ). Only the potential's own saddle, which lies close by, was followed downhill to both sides.", "check_against_measurements": "This kind of step is unchecked, as the check had no such case. A check on 9 measured activation energies (of β-hydride elimination from alkyls of B, Al and Ga, and of the decay of SiH4, Si2H6 and GeH4) missed its marks, as only 5 gave a saddle in PBE0. With ωB97M-V added for such saddles, 9 of the same cases give one, and ωB97M-V is off by a mean of 10 kJ/mol (6.3%), and most on Si2H6, whose saddle lies under its products. Its changes between like molecules are 83% off, and too few are clear for a verdict.", "from_the_separate_reactants_to_the_saddle_without_tunnelling": {"enthalpy_at_298_K_kJ_per_mol": {"ωB97M-V": 64.9, "PBE0-D3(BJ)": 66.3, "r²SCAN-D4": 58.9, "ωB97M(2)": 70.6, "CCSD(T)": 75.1}, "agreement": "The 5 values agree on its sign. They span 16 kJ/mol, or 25% of ωB97M-V's.", "its_parts_kJ_per_mol": {"ωB97M-V electronic energy": 63.1, "spin–orbit shift": 0.0, "PBE0-D3(BJ) zero-point energy": 8.2, "heating to 298 K": -6.4}, "PBE0-D3(BJ)_entropy_at_298_K_J_per_mol_K": -151, "ωB97M-V_Gibbs_energy_at_1_bar_kJ_per_mol": {"298 K": 110, "500 K": 141, "700 K": 173}, "D3(BJ)_dispersion's_part_of_PBE0's_value_kJ_per_mol": -6.7}, "saddle_in_PBE0-D3(BJ)": {"imaginary_wavenumber_cm⁻¹": 322, "breaking": [{"bond": "F–H", "length_Å": 1.353, "order": 0.22}, {"bond": "Si–O", "length_Å": 1.863, "order": 0.48}], "forming": [{"bond": "O–H", "length_Å": 1.047, "order": 0.58}, {"bond": "Si–F", "length_Å": 2.011, "order": 0.27}], "moving_hydrogen's_intrinsic_charge_e": 0.42, "centre's_intrinsic_charge_e": 1.4, "atoms_Å": "Si 0.000 0.000 0.000; C 1.486 -1.040 -0.449; H 2.375 -0.689 0.078; H 1.320 -2.079 -0.150; H 1.664 -1.036 -1.523; C 0.350 0.426 1.820; H 1.221 1.086 1.857; H 0.591 -0.445 2.435; H -0.480 0.958 2.295; C -0.282 1.675 -0.766; H -0.089 1.660 -1.838; H -1.326 1.965 -0.623; H 0.340 2.433 -0.287; C -3.053 -2.585 1.292; C -1.688 -1.958 1.387; O -1.575 -0.896 0.432; H -3.832 -1.845 1.475; H -3.217 -3.026 0.307; H -3.148 -3.378 2.035; H -1.520 -1.512 2.365; H -0.898 -2.693 1.205; F -0.873 -0.775 -1.637; H -1.632 -1.150 -0.582"}}, "rates": {"method": "Transition-state theory for this one path, with no tunnelling or recrossing, for a free precursor molecule in 100 Pa of the co-reactant. It's capped where the step or its reverse would outrun the collisions of hard spheres 5 Å across. Where the two bind by over about 90 kJ/mol, most of the precursor can be held as their complex, and reacts more slowly than this. It's the forward rate alone, in the high-pressure limit, so a small molecule at a reactor's pressure can be far slower, and a surface far faster. The rates aren't checked against measurements, and an error of 10 kJ/mol changes one 8-fold at 300 °C. The methods share their entropies, whose error can be tenfold too, and isn't in the spread.", "200 °C": {"log10_of_the_rate_per_s": {"ωB97M-V": -5.2, "PBE0-D3(BJ)": -5.3, "r²SCAN-D4": -4.5, "ωB97M(2)": -5.8, "CCSD(T)": -6.3}, "spread_across_methods_in_powers_of_ten": 1.8, "in_ωB97M-V": {"set_by": "the saddle", "ΔH_kJ_per_mol": 63, "log10_of_the_prefactor_of_exp(−ΔH/RT)_per_s": 1.8}}, "300 °C": {"log10_of_the_rate_per_s": {"ωB97M-V": -3.9, "PBE0-D3(BJ)": -4.0, "r²SCAN-D4": -3.3, "ωB97M(2)": -4.4, "CCSD(T)": -4.8}, "spread_across_methods_in_powers_of_ten": 1.5, "in_ωB97M-V": {"set_by": "the saddle", "ΔH_kJ_per_mol": 63, "log10_of_the_prefactor_of_exp(−ΔH/RT)_per_s": 1.9}}, "400 °C": {"log10_of_the_rate_per_s": {"ωB97M-V": -3.0, "PBE0-D3(BJ)": -3.1, "r²SCAN-D4": -2.5, "ωB97M(2)": -3.4, "CCSD(T)": -3.8}, "spread_across_methods_in_powers_of_ten": 1.3, "in_ωB97M-V": {"set_by": "the saddle", "ΔH_kJ_per_mol": 63, "log10_of_the_prefactor_of_exp(−ΔH/RT)_per_s": 1.9}}}, "species": [{"species": "SiMe3(OEt)", "name": "ethoxytrimethylsilane", "formula": "C5H14OSi", "spin": "singlet", "starts_relaxed": {"by the learned potential": 32, "by DFT, until clearly higher": 3}, "in_PBE0-D3(BJ)": {"bonds_to_the_centre": [{"ligand": "Me", "count": 3, "distances_Å": {"Si–C": 1.87}, "bond_order": 0.85, "relaxed_force_constant_N_per_m": 284, "ligand's_intrinsic_charge_e": -0.32}, {"ligand": "OEt", "count": 1, "distances_Å": {"Si–O": 1.655}, "bond_order": 0.77, "relaxed_force_constant_N_per_m": 434, "ligand's_intrinsic_charge_e": -0.46}], "angles_degrees": {"C–Si–C": [109, 111], "C–Si–O": [105, 110]}, "centre's_charge_e": {"intrinsic": 1.39, "Bader": 2.97}, "dipole_moment_D": 0.94, "highest_filled_level_eV": -7.56, "orbital_gap_eV": 7.32, "zero_point_energy_kJ_per_mol": 476.3, "entropy_at_298_K_J_per_mol_K": 431, "strongest_harmonic_infrared_bands_[cm⁻¹,km/mol]": [[859, 210], [876, 125], [977, 99], [1157, 278], [1274, 131]], "atoms_Å": "Si 0.000 0.000 0.000; C 1.432 -0.939 -0.753; H 2.296 -0.283 -0.886; H 1.747 -1.771 -0.119; H 1.164 -1.343 -1.732; C 0.494 0.634 1.689; H 1.338 1.324 1.610; H 0.799 -0.179 2.352; H -0.332 1.166 2.165; C -0.539 1.396 -1.106; H -0.844 1.019 -2.084; H -1.387 1.929 -0.671; H 0.272 2.113 -1.256; C -2.707 -2.814 0.778; C -1.345 -2.174 0.883; O -1.324 -0.986 0.127; H -3.476 -2.138 1.154; H -2.939 -3.048 -0.262; H -2.743 -3.738 1.358; H -1.114 -1.959 1.935; H -0.577 -2.869 0.519"}}, {"species": "HF", "name": "hydrogen fluoride", "formula": "HF", "smiles": "F", "spin": "singlet"}, {"species": "SiMe3F", "name": "fluorotrimethylsilane", "formula": "C3H9FSi", "spin": "singlet", "starts_relaxed": {"by the learned potential": 16, "by DFT, until clearly higher": 1}, "in_PBE0-D3(BJ)": {"bonds_to_the_centre": [{"ligand": "Me", "count": 3, "distances_Å": {"Si–C": 1.86}, "bond_order": 0.87, "relaxed_force_constant_N_per_m": 297, "ligand's_intrinsic_charge_e": -0.3}, {"ligand": "F", "count": 1, "distances_Å": {"Si–F": 1.615}, "bond_order": 0.65, "relaxed_force_constant_N_per_m": 473, "ligand's_intrinsic_charge_e": -0.57}], "angles_degrees": {"C–Si–C": [112], "C–Si–F": [107]}, "centre's_charge_e": {"intrinsic": 1.48, "Bader": 2.98}, "dipole_moment_D": 1.84, "highest_filled_level_eV": -8.59, "orbital_gap_eV": 8.31, "zero_point_energy_kJ_per_mol": 297.4, "entropy_at_298_K_J_per_mol_K": 352, "strongest_harmonic_infrared_bands_[cm⁻¹,km/mol]": [[767, 56], [867, 258], [913, 175], [1279, 124], [3134, 46]], "atoms_Å": "Si 0.000 0.000 0.000; C 0.758 -0.578 -1.597; H 1.051 0.270 -2.221; H 0.049 -1.184 -2.166; H 1.647 -1.185 -1.412; C -0.429 -1.427 1.113; H 0.450 -2.041 1.320; H -0.827 -1.074 2.066; H -1.184 -2.067 0.650; C -1.467 1.104 -0.296; H -1.873 1.477 0.646; H -2.263 0.562 -0.813; H -1.193 1.964 -0.910; F 1.115 0.883 0.765"}}, {"species": "EtOH", "name": "ethanol", "formula": "C2H6O", "smiles": "CCO", "spin": "singlet"}], "run_times": ["search over shapes, conformers and spins, with the learned potential OrbMol-v2, 4 runs (2 to 21 atoms): 10 to 142 s each on 4 vCPUs (AMD EPYC).", "PBE0-D3(BJ) relaxations and vibrations, in the DFT code (21 atoms): 62 s on 8 vCPUs (AMD EPYC).", "single points in four functionals, with PBE0's charges and bond orders, in the DFT code, 2 runs (21 to 23 atoms): 67 to 72 s each on 8 vCPUs (AMD EPYC).", "PBE0-D3(BJ) relaxations and vibrations, in the DFT code, 3 runs (2 to 14 atoms): 4 to 35 s each on 4 vCPUs (AMD EPYC).", "single points in four functionals, with PBE0's charges and bond orders, in the DFT code, 3 runs (2 to 14 atoms): 9 to 53 s each on 4 vCPUs (AMD EPYC).", "CCSD(T) in a triple-zeta basis, and MP2 in a quadruple-zeta one, in the DFT code, 2 runs (14 to 21 atoms): 22 to 178 s each on 16 vCPUs (AMD EPYC).", "CCSD(T) in a triple-zeta basis, and MP2 in a quadruple-zeta one, in the DFT code (2 atoms): 3 s on 4 vCPUs (AMD EPYC).", "CCSD(T) in a triple-zeta basis, and MP2 in a quadruple-zeta one, in the DFT code (9 atoms): 7 s on 8 vCPUs (AMD EPYC).", "search for the saddle point, with the learned potential OrbMol-v2 (23 atoms): 528 s on 4 vCPUs (AMD EPYC).", "PBE0-D3(BJ) saddle search and vibrations, in the DFT code (23 atoms): 62 s on 8 vCPUs (AMD EPYC).", "CCSD(T) in a triple-zeta basis, and MP2 in a quadruple-zeta one, in the DFT code (23 atoms): 240 s on 32 vCPUs (AMD EPYC)."]}